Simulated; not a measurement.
{"formula": "NdTm3S6", "space_group": "P2_1/m", "property": "elastic stiffness", "method": {"name": "r²SCAN, from the stresses under strains of about 1% with the atoms relaxed, at 0 K", "program": "our DFT code", "known_error": "In our tests of r²SCAN on semiconductors and insulators without moments, the bulk modulus was typically 6% from the measured one (167 crystals), and the shear modulus 4%, mostly too high (57)."}, "notes": ["The constants are the independent ones, in Voigt's notation, with x along a and y in the plane of a and b.", "The first three moduli are a polycrystal's, as Hill's means of Reuss's and Voigt's bounds, and they give the sound speeds and the Debye temperature. The hydrostatic bulk modulus is a single crystal's, in the limit of zero pressure. The minimum conductivity is Cahill's estimate of what vibrations alone would carry in the same solid fully disordered, at high temperature, and isn't the crystal's.", "An elastically stable crystal can still have unstable vibrations.", "With 4f held in the core, any softening from those electrons' order or their response to a strain is left out. In our tests on 19 such crystals of trivalent lanthanides, eight of them elements, the bulk modulus was typically 4% from the measured one.", "The remaining notes are on the crystal's structure and ground state.", "Nd and Tm are calculated as trivalent, with their 4f electrons held in the core, so those moments and levels are left out. Their PAW files are pslibrary's, regenerated with an added f projector that was set by agreement with VASP.", "Tm's empty 4f level may really lie below the conduction band, and narrow the gap.", "The gap in r²SCAN is typically 20 to 30% too narrow, by our tests."], "structure": {"cell": {"a": 10.956, "b": 3.937, "c": 11.219, "beta": 108.9}, "sites": [["Nd", "2e", 0.0495, 0.25, 0.1957], ["Tm", "2e", 0.1614, 0.25, 0.5871], ["Tm", "2e", 0.4419, 0.25, 0.333], ["Tm", "2e", 0.6798, 0.25, 0.0017], ["S", "2e", 0.1193, 0.25, 0.9637], ["S", "2e", 0.394, 0.25, 0.558], ["S", "2e", 0.4775, 0.25, 0.1118], ["S", "2e", 0.7332, 0.25, 0.7714], ["S", "2e", 0.8019, 0.25, 0.2513], ["S", "2e", 0.9183, 0.25, 0.5925]], "relaxed_in": "r²SCAN", "starting_structure": "a calculated one from the Materials Project"}, "values": {"bulk_modulus_GPa": 80.7, "shear_modulus_GPa": 39.4, "young_modulus_GPa": 102, "poisson_ratio": 0.29, "elastically_stable": true, "elastic_constants_GPa": {"C11": 134, "C12": 39.7, "C13": 58.8, "C22": 143, "C23": 54.5, "C33": 147, "C44": 42.3, "C55": 39.8, "C66": 28.9, "C15": 1.0, "C25": -1.0, "C35": -9.7, "C46": -0.6}, "density_g_per_cm3": 6.12, "hydrostatic_bulk_modulus_GPa": 80.3, "bulk_modulus_bounds_GPa": [80.3, 81.1], "shear_modulus_bounds_GPa": [38.6, 40.3], "universal_anisotropy_index": 0.23, "bulk_over_shear_modulus": 2.05, "young_moduli_along_x_y_z_GPa": [108, 120, 108], "linear_compressibilities_along_x_y_z_per_TPa": [4.66, 4.43, 3.36], "longitudinal_sound_speed_km_per_s": 4.67, "transverse_sound_speed_km_per_s": 2.54, "mean_sound_speed_km_per_s": 2.83, "debye_temperature_K": 297, "minimum_lattice_thermal_conductivity_W_per_m_K": 0.67}, "ground_state": {"method": "r²SCAN", "program": "our DFT code", "energy_above_hull_meV_per_atom": 0, "magnetic_order_without_4f_moments": "none"}, "run_times": {"this_property": ["Our DFT code, r²SCAN relaxation in a fixed cell for the elastic constants, 9 runs (20 atoms, 48 k-points): from 21 s to 41 s (both of those: 5 steps) on 16 vCPUs (AMD EPYC), summing to 4.2 min."]}}